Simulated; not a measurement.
{"step": "Zr(CH3)(Cp)* → Zr(CH3)* + (Cp)*", "abbreviations": {"Cp": "cyclopentadienyl, C5H5"}, "face": "ZrSi₂(021)", "about": "Part of a network of reactions for the thermal atomic layer deposition of ZrSi2 on itself. The slab was cut from the crystal at rev-vdW-DF2's lattice (a = 3.698, b = 14.789, c = 3.674 Å), and is 8.9 Å thick, with its lowest 56% of atoms held and Si outermost. In rev-vdW-DF2 it had the lowest surface energy, by only 2.8%, of 36 endings of 9 low-index faces that aren't polar, each in its smallest cell, at chemical potentials midway between those of the film's equilibria with its two neighbouring solids. In rev-vdW-DF2's tests of this slab with Cl, CO and an adatom, a finer k-mesh than the energies' moved an energy of adsorption by up to 0.02 eV (1.3%), a wider cell (where the site was the same) by 0.03 eV (2.3%), and more held layers by 0.10 eV (7.1%), where the percentages are of those energies' mean size. By rev-vdW-DF2's static energies this ending would take up more Si even at the film's Si-poor limit, so a lone fragment here binds to a face that would probably be partly covered.", "method": "Plane-wave PAW DFT in our DFT code. rev-vdW-DF2 made the structures and vibrations, from starts that learned potentials proposed, and r²SCAN+rVV10, optB88-vdW and RPBE are single points on those structures. optB88-vdW is close kin to rev-vdW-DF2, so their agreement shows little, and RPBE has no dispersion, so it binds large fragments too weakly. A star marks what is adsorbed. Each fragment is alone in its cell on a clean face, where a film that grows is crowded and rough. Energies are electronic, with no zero-point energy unless they say so. The slab is Zr18Si36, with its lowest 30 atoms held, in a cell of 0.92 nm² by 27.5 Å, with a dipole correction. Its k-mesh is 2×2 shifted for structures and 3×3 for energies, which are extrapolated from a Gaussian smearing of 0.2 eV. Each energy had a search for lower electronic states. rev-vdW-DF2's also tested for a magnet, and the other methods have spin only where it found one. Wavenumbers are with the slab held still, so by the reduced mass the stretch of a bond to one of its atoms is too low, by up to about half where that atom is much the lighter. Reactants and products are each at their lowest found, and apart, from runs that aren't among those timed here. Atoms count as bonded within 1.22 times the sum of their covalent radii plus 0.1 Å, and hollows of different stacking aren't told apart.", "search": "The learned potential PET-MAD began 32 scans, and refined the lowest, which it also tried at 24 other places. Another learned potential climbed from 32 copies of the lowest tops. DFT tried 1 of the lowest paths, and a lower one may exist. Moves between sites and conformers are taken to be faster than the step. One calculator jumped between all these structures, which is the likely cause of any warning on its trajectory's energy.", "known_errors": ["Against 15 barriers of small molecules on Ru, Rh, Ir and NiAl, derived from measurements (three are those of functionals that match molecular beams, one of them RPBE), the mean absolute error was 0.41 eV (46% of the mean size) in rev-vdW-DF2, 0.50 (55%) in r²SCAN+rVV10, 0.35 (39%) in optB88-vdW and 0.16 (18%) in RPBE. On average rev-vdW-DF2 put the 7 from the gas 0.56 eV (77%) too low, the 5 splittings on the surface 0.29 eV (31%) too low and the 3 recombinations 0.28 eV (22%) too high. In rev-vdW-DF2, 29 differences between them of over 0.2 eV (0.87 on average) were 58% off, and 86% had the right sign. So rev-vdW-DF2 missed our pass mark (0.2 eV and 25%, with differences under 50% off and 85% right in sign). RPBE met it. Trends between faces are barely tested. No measured case had a halogen, a precursor or a large ligand, or was on Mo or a silicide.", "In all 26 whole reactions that were checked against tabulated enthalpies (of metal halides, carbonyls and RuO₄), all four methods put the way from the gaseous precursor to the film too far uphill, by a mean 1.6 to 1.9 eV a molecule (47% to 57% of the mean size). Their spread doesn't show this error, and how it's shared among the steps is unknown.", "A random 162 steps were searched again on PET-MAD alone, about three times as hard and from another seed. In rev-vdW-DF2 its top was over 0.1 eV lower (about 14% of a typical barrier) in 24, and that much higher in 11. Only 10 of the lower ones were converged saddles that lead to the products, and those were at most 0.5 eV lower.", "As a test of the program alone, VASP made r²SCAN+rVV10 single points on the same structures for 1099 steps of smaller fragments without spin. Its barriers differed from our DFT code's by a mean 0.004 eV (0.6% of their mean size), and by at most 0.03."], "outcome": "The top is a saddle that was converged on DFT's forces, with a negative curvature along its mode. DFT relaxations from its two sides gave the structures before and after it. Those could stop at 0.05 eV/Å, so either may be a shelf and no true minimum.", "top_above_the_reactants_eV": {"rev-vdW-DF2": 2.14, "r²SCAN+rVV10": 2.28, "optB88-vdW": 2.05, "RPBE": 1.96, "range": "0.32 eV, 15% of their mean size (0.23 eV without RPBE)"}, "reaction_energy_eV": {"rev-vdW-DF2": 1.24, "r²SCAN+rVV10": 1.27, "optB88-vdW": 1.21, "RPBE": 1.16, "range": "0.11 eV, 9% of their mean size (0.06 eV without RPBE)", "signs": "agree"}, "rates": {"about": "By transition-state theory, at kT/h over the highest in free energy of the top and the two sides, with no tunnelling, diffusion or count of equivalent paths. Where two fragments meet, a constant is per site, and is to be multiplied by both coverages. The adsorbate's atoms vibrate harmonically on a rigid slab, with imaginary modes and those under 50 cm⁻¹ raised to that, which understates the entropy of what is loosely bound.", "°C": [200, 300, 400], "forward": {"rev-vdW-DF2_zero_point_change_to_the_top_eV": -0.11, "rev-vdW-DF2_prefactor_over_the_top_at_300_°C_per_s": "1.0e+14", "log10_rate_constant_per_s": {"rev-vdW-DF2": [-7.7, -3.8, -1.1], "r²SCAN+rVV10": [-9.2, -5.1, -2.1], "optB88-vdW": [-6.8, -3.0, -0.4], "RPBE": [-5.8, -2.3, 0.2], "range": [3.4, 2.8, 2.3], "range_without_RPBE": [2.4, 2.1, 1.7]}}, "backward": {"rev-vdW-DF2_zero_point_change_to_the_top_eV": -0.02, "rev-vdW-DF2_prefactor_over_the_top_at_300_°C_per_s": "3.8e+12", "log10_rate_constant_per_s": {"rev-vdW-DF2": [3.2, 4.9, 6.0], "r²SCAN+rVV10": [2.0, 3.9, 5.2], "optB88-vdW": [3.8, 5.4, 6.5], "RPBE": [4.3, 5.8, 6.8], "range": [2.3, 1.9, 1.6], "range_without_RPBE": [1.8, 1.5, 1.3]}}}, "in_rev-vdW-DF2": {"apart": {"Zr(CH3)(Cp)*": "Zr to 3 Si and 3 Zr; C to 1 Zr; H to 1 Zr", "Zr(CH3)*": "Zr to 4 Si and 2 Zr", "(Cp)*": "C to 1 Si; C to 1 Zr"}, "along_the_path": {"before": {"eV_against_the_top_on_the_structures_mesh": -2.0, "parting_Zr1–C14_Å": 2.54, "bonded": "Zr to 3 Si and 3 Zr; C to 1 Zr; H to 1 Zr"}, "top": {"eV_against_the_top_on_the_structures_mesh": 0.0, "parting_Zr1–C14_Å": 2.74, "bonded": "Zr to 4 Si and 2 Zr; C to 1 Si"}, "after": {"eV_against_the_top_on_the_structures_mesh": -0.16, "parting_Zr1–C14_Å": 3.58, "bonded": "Zr to 4 Si and 2 Zr; C to 1 Si"}}, "at_the_top": {"bonds_to_the_slab_Å": {"Zr1–Si(s)": [2.61, 2.76, 2.94, 3.25], "Zr1–Zr(s)": [3.1, 3.27], "C10–Si(s)": [2.23]}, "own_bonds_Å": {"Zr1–C2": 2.26, "C6–C8": 1.38, "C8–C10": 1.46, "C10–C12": 1.43, "Zr1–C14": 2.74, "C6–C14": 1.45, "C12–C14": 1.4}, "bader_charge_e": 0.51, "bader_charges_e": {"Zr1": 1.51, "C2": -0.48, "C6": -0.07, "C8": -0.05, "C10": -0.28, "C12": -0.04, "C14": -0.21}, "work_function_eV": {"clean": 4.95, "with_it": 4.55}, "d_band_centre_of_the_bonded_atoms_when_clean_eV": 1.31, "largest_move_of_a_slab_atom_Å": 0.17, "wavenumbers_cm-1": "19i 33 61 85 95 107 118 130 139 149 167 182 383 434 453 569 576 689 720 762 807 812 862 864 957 984 1025 1049 1080 1098 1228 1308 1336 1356 1372 1386 1453 2883 2959 3000 3006 3068 3112 3125 3129", "structure_Å": "Zr1 0.00 0.00 0.93; C2 1.27 -0.27 2.77; H3 0.82 -0.99 3.48; H4 2.30 -0.61 2.56; H5 1.35 0.71 3.28; C6 -2.08 -1.86 2.66; H7 -1.21 -2.50 2.78; C8 -3.38 -2.28 2.48; H9 -3.72 -3.32 2.42; C10 -4.24 -1.12 2.33; H11 -5.30 -1.12 2.59; C12 -3.40 0.03 2.53; H13 -3.75 1.06 2.59; C14 -2.08 -0.41 2.67; H15 -1.28 0.22 3.10; Si(s) 0.56 -0.14 -1.96; Zr(s) -0.02 2.54 -1.13; Zr(s) -2.15 -0.64 -1.21; Si(s) 0.14 -2.23 -0.41; Si(s) 2.23 1.00 -0.37; Si(s) -2.48 1.88 0.00; Si(s) -4.52 -1.13 0.12"}}, "run_times": ["a search for a fragment's poses with the learned potential PET-MAD (69 atoms): 466 s on 16 vCPUs (AMD EPYC).", "a search for a step's saddles with the learned potential PET-MAD (69 atoms): 3,006 s on 16 vCPUs (Intel Xeon).", "rev-vdW-DF2 search for a saddle and its ends in our DFT code, with the learned potential PET-MAD choosing the steps (69 atoms): 1,272 s on 16 vCPUs (AMD EPYC).", "rev-vdW-DF2 relaxation of a slab in our DFT code (54 atoms): 18 s on 16 vCPUs (AMD EPYC).", "rev-vdW-DF2 single point on a slab in our DFT code, with a search for lower electronic states, 3 runs (54 to 69 atoms): 10 to 330 s each on 16 vCPUs (AMD EPYC, Intel Xeon).", "r²SCAN+rVV10 single point on a slab in our DFT code, with a search for lower electronic states, 2 runs (54 to 69 atoms): 105 to 227 s each on 16 vCPUs (AMD EPYC, Intel Xeon).", "optB88-vdW single point on a slab in our DFT code, with a search for lower electronic states, 2 runs (54 to 69 atoms): 31 to 75 s each on 16 vCPUs (AMD EPYC, Intel Xeon).", "RPBE single point on a slab in our DFT code, with a search for lower electronic states, 2 runs (54 to 69 atoms): 28 to 42 s each on 16 vCPUs (AMD EPYC, Intel Xeon).", "searches for saddles and their ends with a learned potential, and not DFT (69 atoms): 20 s on one shared H100.", "rev-vdW-DF2 force constants of an adsorbate by finite differences in our DFT code, 3 runs (69 atoms): 338 to 359 s each on 16 vCPUs (Intel Xeon)."]}